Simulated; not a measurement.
{"formula": "Rb3Mn2Br4Cl3", "space_group": "Immm", "property": "effective masses", "method": {"name": "r²SCAN+U+rVV10 without spin–orbit coupling or phonons, as the bare bands' conductivity masses, averaged over each edge's carriers at 300 K", "program": "The DFT code and BoltzTraP2 26.3.1"}, "notes": ["A carrier's mass is the harmonic mean over directions.", "The distance to the next band is the least at one k-point, among the states within 0.1 eV of the edge.", "The moments are held in their order, which a real crystal may have lost at 300 K. Another order, even of nearly the same energy, can halve or double a heavy mass.", "These masses can depend strongly on the U, and with the same U two codes differed by a quarter in one of our tests. Real carriers in such a crystal may hop as small polarons, which are left out.", "The remaining notes are on the crystal's structure and ground state.", "In our tests on five chlorides and bromides, the gap in r²SCAN with a U was up to 1.5 eV too narrow.", "r²SCAN+U+rVV10 can choose the wrong magnetic order, or give one to a crystal that really has none."], "caution": "Some of these results are doubtful; see the notes after them.", "values": {"electron_mass_mₑ": 0.72, "electron_masses_by_direction_mₑ": {"along b": 0.5, "along a": 0.6, "along c": 2.1}, "electron_density_of_states_mass_mₑ": 0.74, "effective_density_of_conduction_states_at_300_K_per_cm3": 1.6e+19, "distance_to_the_next_conduction_band_of_its_spin_eV": 0.0, "hole_mass_mₑ": 3.9, "hole_masses_by_direction_mₑ": {"along c": 2.8, "along b": 3.0, "along a": 11}, "hole_density_of_states_mass_mₑ": 5.4, "effective_density_of_valence_states_at_300_K_per_cm3": 3.2e+20, "distance_to_the_next_valence_band_of_its_spin_eV": 0.0}, "structure": {"cell": {"a": 5.041, "b": 5.319, "c": 26.889}, "sites": [["Rb", "2a", 0, 0, 0], ["Rb", "4i", 0, 0, 0.1796], ["Mn", "4i", 0, 0, 0.4048], ["Br", "4i", 0, 0, 0.3058], ["Br", "4j", 0.5, 0, 0.0912], ["Cl", "2c", 0.5, 0.5, 0], ["Cl", "4j", 0.5, 0, 0.4069]], "relaxed_in": "r²SCAN+U+rVV10 (U = 1.7 eV on Mn)", "starting_structure": "a calculated one from the Alexandria database"}, "ground_state": {"method": "r²SCAN+U+rVV10", "program": "dft", "energy_above_hull_meV_per_atom": 10, "magnetic_order": "antiferromagnetic"}, "notes_on_the_results": {"notes": ["The magnetic cell is twice as large as the crystal's primitive cell. That folds the bands, so the next band can be the same one, brought from another wavevector."], "on_the_method": {"known_error": "We have no test on magnets or on bands as narrow as its holes', whose masses depend strongly on the functional and the U, and whose real carriers often hop as small polarons."}}, "run_times": {"this_property": ["r²SCAN+U+rVV10 single point with band energies, 7 runs (24 atoms, 60 k-points, spin-polarised): from 25 s (bands at 1 k-point) to 3.6 min (bands at 320 k-points) on 16 vCPUs (Intel Xeon), summing to 12 min.", "BoltzTraP2, band interpolation and Boltzmann transport (24 atoms, 26 bands, 568 irreducible k-points): 14 s on 4 vCPUs (AMD EPYC).", "Together these used 3.3 vCPU-hours."]}}